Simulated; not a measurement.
{"formula": "SrAuVTe3", "space_group": "P2_1/m", "property": "Mössbauer parameters", "of": {"nucleus": "197Au"}, "method": {"name": "r²SCAN+rVV10", "program": "dft", "known_error": "Those of linear gold(I) were 11 to 38% too small, and those of square-planar gold(III) up to 1.9 mm/s off, most of all where the measured one is near zero. These runs use the DFT code's usual PAW data, as the ground state did."}, "notes": ["The hyperfine field rests on the calculated magnetic order, leaves out its orbital and dipolar parts, which can be as large, and isn't given as a value. It has hardly been tested at this nucleus, and may be several times off.", "Spin–orbit coupling is left out, which can move the gradients at and beside Au and Te. In our tests it moved some heavy elements' by next to nothing, and Bi's in Bi₂Se₃ by over half.", "The gradients are those of the magnetic state, whose order, uneven filling of the orbitals or slight distortion can give a site a gradient or an asymmetry that the structure's symmetry forbids.", "The remaining notes are on the crystal's structure and ground state.", "r²SCAN+rVV10 can give a metal moments that are too large, or that the real one lacks, and can choose the wrong order."], "structure": {"cell": {"a": 8.118, "b": 4.221, "c": 9.792, "beta": 103.41}, "sites": [["Sr", "2e", 0.202, 0.25, 0.2654], ["Au", "2e", 0.083, 0.25, 0.5882], ["V", "2e", 0.6724, 0.25, 0.1644], ["Te", "2e", 0.1074, 0.25, 0.8714], ["Te", "2e", 0.5633, 0.25, 0.8663], ["Te", "2e", 0.7073, 0.25, 0.4538]], "relaxed_in": "r²SCAN+rVV10", "starting_structure": "a calculated one from the Open Quantum Materials Database"}, "values": {"sites": {"Au": {"isomer_shift_mm_per_s": null, "quadrupole_splitting_mm_per_s": 1.01, "Vzz_1e21_V_per_m2": 8.94, "asymmetry": 0.62, "Vzz_axis": "towards a neighbouring Te", "contact_hyperfine_field_T": null}}}, "ground_state": {"method": "r²SCAN+rVV10", "program": "dft", "energy_above_hull_meV_per_atom": 119, "magnetic_order": "ferromagnetic"}, "notes_on_the_results": {"notes": ["The parameters are for atoms at rest. Velocities are for the γ ray of 77.3 keV. The splitting has the sign of eQVzz, for the ground level's tabulated quadrupole moment Q of +547 mb (Stone, IAEA, INDC(NDS)-0833, 2021).", "At Au the isomer shift comes out as −0.47 mm/s.", "At Au the calculation gives a contact hyperfine field of +29.7 T, counted as positive along the crystal's net spin moment.", "By Löwdin's projections in the DFT code, Au's d orbitals hold 9.74 electrons, and dxy + dx²−y² − (dxz + dyz)/2 − dz² is +0.01, with z along the axis of Vzz. These counts move charge from anions to cations, so they compare only between sites with like neighbours, and to about 0.03 electron. A positive imbalance makes Vzz more positive, but uneven p orbitals, which aren't counted, often outweigh it.", "The isomer shift is against a source in Pt, from the density at the nucleus by a straight line that is fitted to the measured shifts of 12 sites. It misses those by nearly a fifth of their range, so the shift isn't given as a value."]}, "run_times": {"this_property": ["r²SCAN+rVV10 single point with electric field gradients (12 atoms, 576 k-points, spin-polarised): 13 min on 16 vCPUs (Intel Xeon).", "r²SCAN+rVV10 single point with electric field gradients on a coarser k-mesh as a check (12 atoms, 280 k-points, spin-polarised): 77 s on 16 vCPUs (Intel Xeon).", "r²SCAN+rVV10 single point (12 atoms, 280 k-points, spin-polarised): 88 s on 16 vCPUs (AMD EPYC).", "Together these used 4.2 vCPU-hours."]}}